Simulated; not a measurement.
{"formula": "SiC", "space_group": "F-43m", "property": "point defect", "of": {"defect": "C on Si's site"}, "method": {"name": "r²SCAN supercell at one k-point, searched from several starting structures in PBEsol, corrected for its size, and set against HSE06's band edges, with the energies of the states that are stable or nearly so from a larger supercell of 144 atoms", "program": "VASP 6.6.1, with our DFT code for the band edges and the permittivity, and pydefect 0.10.1 for the correction", "known_error": "This sort of defect wasn't checked systematically, but donors' levels deeper than 0.1 eV were 0.4 eV from measured ones on average, and anion vacancies' 0.6 eV; formation energies were 0.5 eV off for Schottky and Frenkel pairs, nearly all in halides, and a like calculation of neutral oxygen vacancies was 0.8 eV off; those tests had no larger supercell."}, "notes": ["An electron that might trap itself beside it wasn't sought. Only the nearest neighbours are listed, so longer bonds may be left out.", "The remaining notes are on the crystal's structure and ground state.", "The gap in r²SCAN is typically 20 to 30% too narrow, by our tests."], "caution": "Some of these results are doubtful; see the notes after them.", "values": {"host_band_gap_eV": 2.23, "stable_charges": [0], "transition_levels": [], "formation_energy_with_fermi_level_at_valence_band_top_eV": {"0": 3.31}, "formation_energy_with_fermi_level_in_mid_gap_eV": 3.31, "growth_for_these_energies": {"favours_the_defect": "most", "chemical_potentials_from_elements_at_0_K_eV": {"C": 0.0, "Si": -0.6}, "in_equilibrium_with": ["elemental C"]}, "opposite_growth": {"chemical_potentials_from_elements_at_0_K_eV": {"C": -0.6, "Si": 0.0}, "in_equilibrium_with": ["elemental Si"], "adds_to_formation_energy_eV": 1.2}}, "structure": {"cell": {"a": 4.356}, "sites": [["Si", "4a", 0, 0, 0], ["C", "4c", 0.25, 0.25, 0.25]], "relaxed_in": "r²SCAN", "starting_structure": "a measured one from the Crystallography Open Database"}, "ground_state": {"method": "r²SCAN", "program": "our DFT code", "energy_above_hull_meV_per_atom": 0, "magnetic_order": "none"}, "notes_on_the_results": {"notes": ["Charges from +2 to −2 were calculated, in a supercell of 72 atoms whose images lie 9.7 Å apart. There, at one mean-value k-point, away from Γ, VASP relaxed 13 defect structures with PBEsol, and then, with r²SCAN, the best at each charge that the defect held. A relaxation stops, often at its first step in the second functional, once it is predicted to gain under 4 meV more in the first or 8 meV in the second, and that gain is counted. One that runs out of steps may have up to 50 meV left. The size correction (after Kumagai and Oba) uses a static permittivity of 9.8.", "Aligned by the mean electrostatic potential, HSE06's valence-band top lies 0.50 eV below r²SCAN's, and its conduction-band bottom 0.01 eV above r²SCAN's, whose gap is 1.72 eV with the supercell's settings. Unless it is said below, a deep level stays put while those edges move, so its depth changes by that edge's shift.", "With r²SCAN, VASP also relaxed the states that are stable or nearly so in a larger supercell, of 144 atoms whose images lie 12.7 Å apart, and corrected them likewise. That changed their energies by −0.01 eV at 0. The results include those changes, while the structures and any other state's energy are the first cell's. Counting from the valence-band top, the first cell alone gave no level in the gap.", "The defect is neutral at every Fermi level, with no level in the gap.", "At a charge of 0, it has 4 C at 1.67 Å, where Si had 4 C at 1.89 Å.", "With the Fermi level at the valence-band top, the formation energy is 4.71 eV at a charge of +2. By these runs that charge is never stable, and in a larger cell the defect may not keep it.", "The remaining notes are on the crystal's structure and ground state.", "One structure of this formula that might lie lower, SiC (space group R3m, with 98 atoms in its primitive cell), went uncalculated, so the energy above the hull may be too low."]}, "run_times": {"this_property": ["Our DFT code, r²SCAN single point (2 atoms, 432 k-points): 3 s on 4 vCPUs (AMD EPYC).", "Our DFT code, HSE06 single point with band energies (2 atoms, 432 k-points, bands at 1 k-point): 4 s on 16 vCPUs (AMD EPYC).", "Our DFT code, r²SCAN single point with band energies (2 atoms, 10×10×10 k-mesh, bands at 4 k-points): 3 s on 4 vCPUs (AMD EPYC).", "Our DFT code, r²SCAN DFPT Γ-point phonons, permittivity and Born charges with their ground state (2 atoms, 432 k-points, 432-point k-mesh for the density and further k-points of its own for the field's response): 5 s on 4 vCPUs (AMD EPYC).", "pydefect, finite-size charge corrections, 13 runs: 2 s each on 4 vCPUs, summing to 26 s.", "Its runs, timed or not, include those on the perfect crystal, and any on an element, but not those behind its hull of competing phases."]}}